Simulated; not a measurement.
{"formula": "Pt2InAl", "space_group": "P6_3/mmc", "property": "orbital make-up of the electronic states", "method": {"name": "r²SCAN, with Löwdin's projections of the states", "program": "our DFT code", "known_error": "In our tests on 61 crystals, our DFT code and VASP agreed within 0.05 eV on a centre and 1 point on a share nine times in ten, but another choice of orbitals often changes a share by 10 to 60% of itself, and typically moves a centre by 0.1 eV, or by 0.3 for an early metal's d and 0.7 for a metal's p."}, "notes": ["Our DFT code projects the states on free atoms' orbitals, made orthogonal by Löwdin's method, and our own script averages over energy, so counts and shares are approximate.", "A shell's centre is the mean energy of the middle 80% of its filled states, over all its element's atoms, and its marks are the means around their 10% and 90% points. Its count includes its share of the bonds, so a formally empty shell has one too.", "Energies are from the Fermi level, and states are counted down to −12 eV, or −17 for In 5s, In 5p and Al 3p. A shell may have gaps between its marks, so its centre is a mean and needn't be a level. Weight in a distant band can pull a mark far out, and the centre too.", "Densities of states are of both spins, and are converged to about 5%, except beside narrow peaks and in dips. Those at the Fermi level are averaged over about 0.1 eV, so beside a steep edge they take in its tail.", "The rest of the states lies in shells that aren't named, such as most elements' outer s, or in no orbital, as between the atoms. Most metals' empty p shells aren't projected on, so their neighbours' counts and shares take in part of that weight.", "These states are calculated without spin–orbit coupling, which would split In 5p and Pt 5d."], "values": {"filled_shells": {"Pt 5d": {"electrons_per_atom": 9.1, "centre_eV": -3.68, "lower_mark_eV": -5.7, "upper_mark_eV": -1.7}, "In 5s": {"electrons_per_atom": 1.1, "centre_eV": -6.27, "lower_mark_eV": -9.0, "upper_mark_eV": -1.9}, "In 5p": {"electrons_per_atom": 2.1, "centre_eV": -3.8, "lower_mark_eV": -7.9, "upper_mark_eV": -0.7}, "Al 3p": {"electrons_per_atom": 2.0, "centre_eV": -4.58, "lower_mark_eV": -8.1, "upper_mark_eV": -0.9}}, "states_at_the_fermi_level_per_eV_per_atom": 0.26, "mean_states_per_eV_per_atom_in_ranges_from_the_fermi_level": {"−1.5 to 0 eV": 0.41, "−0.3 to 0 eV": 0.26, "0 to 0.3 eV": 0.22, "0 to 1.5 eV": 0.19}, "shares_at_the_fermi_level_percent": {"Pt 5d": 33, "In 5p": 23, "Al 3p": 21, "In 5s": 4, "the rest": 18}, "states_at_the_fermi_level_per_eV_per_atom_of_its_element": {"Pt 5d": 0.17, "In 5s": 0.042, "In 5p": 0.24, "Al 3p": 0.22}}, "structure": {"cell": {"a": 4.146, "c": 9.221}, "sites": [["Pt", "4f", "1/3", "2/3", 0.5929], ["In", "2c", "1/3", "2/3", 0.25], ["Al", "2a", 0, 0, 0]], "relaxed_in": "r²SCAN", "starting_structure": "a calculated one from the Alexandria database"}, "ground_state": {"method": "r²SCAN", "program": "our DFT code", "energy_above_hull_meV_per_atom": 75, "magnetic_order": "none"}, "notes_on_the_results": {"notes": ["Within 1.5 eV of the Fermi level the density of states, per eV and atom and averaged over about 0.1 eV, is highest (0.71) at −1.30 eV. Within 1.5 eV of the Fermi level it is lowest (0.17) at +1.10 eV."]}, "run_times": {"this_property": ["Our DFT code, r²SCAN single point with density of states (8 atoms, 400 k-points, 2,268-point k-mesh for the density of states): 28 s on 4 vCPUs (AMD EPYC)."]}}